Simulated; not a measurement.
{"formula": "Ba2Au3Ga6", "space_group": "P-62m", "property": "orbital make-up of the electronic states", "method": {"name": "r²SCAN, with Löwdin's projections of the states", "program": "our DFT code", "known_error": "In our tests on 61 crystals, our DFT code and VASP agreed within 0.05 eV on a centre and 1 point on a share nine times in ten, but another choice of orbitals often changes a share by 10 to 60% of itself, and typically moves a centre by 0.1 eV, or by 0.3 for an early metal's d and 0.7 for a metal's p."}, "notes": ["Our DFT code projects the states on free atoms' orbitals, made orthogonal by Löwdin's method, and our own script averages over energy, so counts and shares are approximate.", "A shell's centre is the mean energy of the middle 80% of its filled states, over all its element's atoms, and its marks are the means around their 10% and 90% points. Its count includes its share of the bonds, so a formally empty shell has one too.", "Energies are from the Fermi level, and states are counted down to −12 eV, or −17 for Ba 5p, Ga 4s and Ga 4p. A shell may have gaps between its marks, so its centre is a mean and needn't be a level. Weight in a distant band can pull a mark far out, and the centre too.", "Densities of states are of both spins, and are converged to about 5%, except beside narrow peaks and in dips. Those at the Fermi level are averaged over about 0.1 eV, so beside a steep edge they take in its tail.", "The rest of the states lies in shells that aren't named, such as most elements' outer s, or in no orbital, as between the atoms. Most metals' empty p shells aren't projected on, so their neighbours' counts and shares take in part of that weight.", "The empty d shell of Ba is projected on for the shares, and not for the counts.", "The d shell of Ba is wide enough to take in part of the neighbours' states, so its weight at the Fermi level can be too high.", "These states are calculated without spin–orbit coupling, which would split Au 5d and Ba 5p."], "values": {"filled_shells": {"Ba 5p": {"electrons_per_atom": 5.9, "centre_eV": -13.45, "lower_mark_eV": -13.6, "upper_mark_eV": -12.4}, "Au 5d": {"electrons_per_atom": 9.6, "centre_eV": -4.98, "lower_mark_eV": -6.0, "upper_mark_eV": -3.7}, "Ga 4s": {"electrons_per_atom": 1.3, "centre_eV": -5.9, "lower_mark_eV": -9.2, "upper_mark_eV": -1.7}, "Ga 4p": {"electrons_per_atom": 2.2, "centre_eV": -3.01, "lower_mark_eV": -8.0, "upper_mark_eV": -0.3}}, "states_at_the_fermi_level_per_eV_per_atom": 0.47, "mean_states_per_eV_per_atom_in_ranges_from_the_fermi_level": {"−1.5 to 0 eV": 0.48, "−0.3 to 0 eV": 0.47, "0 to 0.3 eV": 0.45, "0 to 1.5 eV": 0.33}, "shares_at_the_fermi_level_percent": {"Ga 4p": 61, "Ba 5d": 19, "Ga 4s": 6, "Au 5d": 6, "the rest": 8}, "states_at_the_fermi_level_per_eV_per_atom_of_its_element": {"Ba 5d": 0.51, "Au 5d": 0.097, "Ga 4s": 0.052, "Ga 4p": 0.53}}, "structure": {"cell": {"a": 8.063, "c": 4.483}, "sites": [["Ba", "2c", "1/3", "2/3", 0], ["Au", "3g", 0.3509, 0, 0.5], ["Ga", "3f", 0.184, 0, 0], ["Ga", "3g", 0.6897, 0, 0.5]], "relaxed_in": "r²SCAN", "starting_structure": "a calculated one from the Alexandria database"}, "ground_state": {"method": "r²SCAN", "program": "our DFT code", "energy_above_hull_meV_per_atom": 65, "magnetic_order": "none"}, "notes_on_the_results": {"notes": ["Within 1.5 eV of the Fermi level the density of states, per eV and atom and averaged over about 0.1 eV, is highest (0.60) at −0.35 eV. It stays above half of that from −1.48 to +0.53 eV. Within 1.5 eV of the Fermi level it is lowest (0.22) at +1.35 eV."]}, "run_times": {"this_property": ["Our DFT code, r²SCAN single point with density of states, 2 runs (11 atoms, 200 k-points, 1,500-point k-mesh for the density of states): 38 to 39 s each on 16 vCPUs (AMD EPYC).", "Of these, the runs added for the analysis of the shells (methods run: r²SCAN) used 10 vCPU-minutes.", "Of these, the runs added for the analysis of the Fermi level (methods run: r²SCAN) used 10 vCPU-minutes.", "A calculation may also rest on runs that weren't added for it."]}}